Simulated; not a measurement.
{"formula": "Na2SO3", "space_group": "P-3", "property": "the cohesive energy, and the share of it that comes from correlation", "method": {"name": "AFQMC on cohesion, starting from the crystal as relaxed in r²SCAN", "program": "Our DFT code; VASP 6.6.1", "as_run": ["Our DFT code calculated the energy by auxiliary-field quantum Monte Carlo (AFQMC) for the structure that r²SCAN relaxed, in a supercell of 12 atoms at one k-point, with a basis made from PBEsol's orbitals. VASP carried it to the infinite crystal by the random-phase approximation (RPA) on Hartree–Fock orbitals."], "by_quantity": ["cohesive energy: AFQMC"], "in_general": "Auxiliary-field quantum Monte Carlo (AFQMC), without a constraint, in a supercell of up to 168 electrons, carried to the infinite crystal by Hartree–Fock and the random-phase approximation (RPA). It leaves out vibrations and spin–orbit coupling. Our DFT code does the random walk, with harder atomic datasets than a ground state's, at their own cutoff. VASP gives Hartree–Fock and the RPA. Our own scripts choose the supercells, extrapolate in the basis and the k-mesh, and add the parts.", "caveats": ["The error is judged from tests against measurements, the walk's noise and the supercell's shape."]}, "notes": ["Our DFT code calculated the energy by auxiliary-field quantum Monte Carlo (AFQMC) for the structure that r²SCAN relaxed, in a supercell of 12 atoms at one k-point, with a basis made from PBEsol's orbitals. VASP carried it to the infinite crystal by the random-phase approximation (RPA) on Hartree–Fock orbitals."], "caution": "Some of these results are doubtful; see the notes after them.", "structure": {"cell": {"a": 5.45, "c": 6.051}, "sites": [["Na", "1a", 0, 0, 0], ["Na", "1b", 0, 0, 0.5], ["Na", "2d", "1/3", "2/3", 0.1598], ["S", "2d", "1/3", "2/3", 0.664], ["O", "6g", 0.1213, 0.3809, 0.7669]], "relaxed_in": "r²SCAN", "starting_structure": "a calculated one from the Materials Project"}, "values": {"cohesive_energy_by_AFQMC_in_eV_per_atom": 4.07, "correction_by_AFQMC_to_the_cohesive_energy_in_eV_per_atom": -0.01, "share_of_the_cohesive_energy_that_comes_from_correlation_in_%": 43}, "notes_on_the_results": {"notes": ["Cohesive energy by AFQMC: 4.07 ± 0.09 eV per atom, from free atoms that are calculated in the same way, without zero-point motion.", "r²SCAN itself gives 4.08 eV per atom, so the correction by AFQMC is −0.01 ± 0.09.", "That correction is no more than its error, so it doesn't settle whether the two methods disagree.", "On the same structure, Hartree–Fock gives 2.31 eV per atom, and with the RPA's correlation on its orbitals it gives 3.71. The walk adds 0.36 to that, since at a complete basis the RPA overstates the free atoms' correlation more than the crystal's. So correlation gives 43 ± 1% of the cohesive energy.", "The error is judged from tests against measurements, the walk's noise and the supercell's shape. Much of it cancels between two forms of one formula, whose corrections have differed by about 0.02 eV per atom in our runs. The walk had 247 orbitals, and was carried to a complete basis by walking with more for each electron in the same cell. The last part of that way is by a rule that we fitted on smaller crystals and free atoms. It adds 0.37 eV per atom to the walk's correction of the crystal's energy by the RPA, which the free atoms' calculated part largely cancels."], "on_the_method": {"uncertainty_of_the_calculation": {"cohesive energy": "0.09 eV per atom"}}}, "run_times": {"this_calculation": ["Our DFT code, PBEsol ground state (12 atoms, 18 k-points): 3 s on 4 vCPUs (Intel Xeon).", "Our DFT code, free-projection AFQMC energy with its PBEsol orbitals (12 atoms, 1 k-point, 76 correlated electrons, 247 orbitals, statistical error of 0.8 meV per atom): 20 min on 32 vCPUs (Intel Xeon).", "Our DFT code, free-projection AFQMC energy with its PBEsol orbitals (12 atoms, 1 k-point, 76 correlated electrons, 456 orbitals, statistical error of 0.7 meV per atom): 61 min on 60 vCPUs (AMD EPYC)."]}}